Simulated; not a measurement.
{"formula": "C6H9ClN2O2", "space_group": "C2/c", "property": "Bader charges", "method": {"name": "r²SCAN+rVV10, with Bader's analysis of the density", "program": "our DFT code", "known_error": "In our tests on over 100 crystals, our DFT code's and VASP's mean charges of an element differed by 0.01 e in the median, and by about 0.3 e at most, in perchlorates, where our DFT code's match a calculation with all the electrons."}, "notes": ["Sites are numbered by element in the order of the structure's list, and are given only where an element's atoms differ by 0.05 e or more.", "A Bader charge is not an oxidation state: in a salt it's usually smaller, and in an alloy it also counts how the atoms share the space.", "Our own script averages the atoms' charges, and gives any maximum of the density on a bond between two like atoms of a non-metal or metalloid to those atoms.", "The remaining notes are on the crystal's structure and ground state.", "In a crystal of molecules, the gap in r²SCAN+rVV10 was typically 35 to 45% narrower than by G₀W₀ in our tests."], "structure": {"cell": {"a": 21.05, "b": 6.462, "c": 12.759, "beta": 125.91}, "sites": [["C", "8f", 0.0288, 0.096, 0.1531], ["C", "8f", 0.0291, 0.3948, 0.4058], ["C", "8f", 0.0466, 0.1911, 0.4202], ["C", "8f", 0.0859, 0.4324, 0.9637], ["C", "8f", 0.1283, 0.11, 0.4989], ["C", "8f", 0.1851, 0.2888, 0.5353], ["H", "8f", 0.0686, 0.3107, 0.001], ["H", "8f", 0.0951, 0.3651, 0.8948], ["H", "8f", 0.0971, 0.1446, 0.7233], ["H", "8f", 0.1377, 0.0029, 0.9453], ["H", "8f", 0.142, 0.0317, 0.5861], ["H", "8f", 0.1609, 0.4417, 0.6512], ["H", "8f", 0.1851, 0.3344, 0.453], ["H", "8f", 0.2064, 0.4111, 0.1058], ["H", "8f", 0.2444, 0.2495, 0.6176], ["O", "8f", 0.0401, 0.1065, 0.6683], ["O", "8f", 0.0486, 0.4278, 0.168], ["N", "8f", 0.0866, 0.2318, 0.2062], ["N", "8f", 0.1619, 0.4785, 0.5727], ["Cl", "8f", 0.2014, 0.2825, 0.8285]], "relaxed_in": "r²SCAN+rVV10", "starting_structure": "a measured one from the Crystallography Open Database"}, "values": {"mean_charges_e": {"C": 0.4, "H": 0.23, "O": -1.02, "N": -0.87, "Cl": -0.73}, "charges_of_unlike_sites_e": {"C1": 1.25, "C2": 0.47, "C3": 0.05, "C4": 0.31, "C5": 0.04, "C6": 0.27, "H1": 0.12, "H2": 0.11, "H3": 0.62, "H4": 0.06, "H5": 0.05, "H6": 0.48, "H7": 0.08, "H8": 0.49, "H9": 0.09, "O1": -1.23, "O2": -0.8, "N1": -0.63, "N2": -1.11}, "mean_basin_volumes_Å3": {"C": 7.8, "H": 4.6, "O": 14.1, "N": 13.1, "Cl": 33.0}}, "ground_state": {"method": "r²SCAN+rVV10", "program": "our DFT code", "energy_above_hull_meV_per_atom": 275, "magnetic_order": "none"}, "notes_on_the_results": {"notes": ["The remaining notes are on the crystal's structure and ground state.", "Its volume ends 8% smaller than in the measured structure from which it began. The calculation leaves out thermal and zero-point expansion.", "The crystal's relaxation began in space group P-1 with 80 atoms in the primitive cell, and ended within 0.03 Å of the higher symmetry of space group C2/c.", "Another structure of this formula, a measured one (COD 7214292) in space group Pca2_1, made of separate Cl and C₆H₉O₂N₂ groups whose atoms are bonded differently, lies 65 meV per atom below the crystal."]}, "run_times": {"this_property": ["Our DFT code, r²SCAN+rVV10 single point with Bader charges (80 atoms, 64 k-points): 37 s on 16 vCPUs (AMD EPYC)."]}}